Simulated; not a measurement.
{"formula": "AgBiTe2", "space_group": "R-3m", "property": "plasma frequency and Fermi velocity", "method": {"name": "r²SCAN+rVV10", "program": "The DFT code and BoltzTraP2 26.3.1", "known_error": "In our tests on 28 metals, its plasma frequencies missed the measured ones by 13% in the median and were mostly too high, most of all in the magnets Fe and FeSn, at 1.7 and 2.6 times the measured."}, "notes": ["BoltzTraP2 interpolated the bands from 1248 irreducible k-points. The sums over the Fermi surface are at 300 K, without spin–orbit coupling. The plasma frequency is Drude's, unscreened. All electrons are taken to have one mean free path λ, which isn't calculated. Correlations that make electrons heavier are left out.", "The remaining notes are on the crystal's structure and ground state.", "r²SCAN+rVV10 puts Cu's and Ag's filled d levels too high, so such a compound's gap is typically 0.6 to 1.1 eV too narrow, and can close."], "caution": "Some of these results are doubtful; see the notes after them.", "values": {"plasma_frequency_eV": 0.39, "rms_fermi_velocity_1e5_m_per_s": 2.86, "resistivity_times_mean_free_path_1e-16_ohm_m2": null, "lowest_plasma_frequency_eV": 0.38, "highest_plasma_frequency_eV": 0.41, "resistivity_times_mean_free_path_along_best_axis_1e-16_ohm_m2": 913, "resistivity_times_mean_free_path_along_worst_axis_1e-16_ohm_m2": null}, "structure": {"cell": {"a": 4.382, "c": 20.951}, "sites": [["Ag", "3a", 0, 0, 0], ["Bi", "3b", 0, 0, 0.5], ["Te", "6c", 0, 0, 0.2559]], "relaxed_in": "r²SCAN+rVV10", "starting_structure": "a calculated one from the Materials Project"}, "ground_state": {"method": "r²SCAN+rVV10", "program": "dft", "energy_above_hull_meV_per_atom": 13, "magnetic_order": "none"}, "notes_on_the_results": {"notes": ["The plasma frequency is 0.38 eV in the ab plane and 0.41 along c, with a root mean square of 0.39.", "The resistivity times λ is 1000 × 10⁻¹⁶ Ω m² in the ab plane and 913 along c, with a harmonic mean of 1000. A product of over 999 isn't given as a value, since it is only rough, and the k-mesh's noise can make it far too low.", "In this method it has few carriers, whose number rests on a slight overlap of the bands, so these figures are only rough.", "The remaining notes are on the crystal's structure and ground state.", "Learned potentials relaxed some other structures of this formula and put them higher, and DFT didn't calculate them, so one may still be lower."]}, "run_times": {"this_property": ["r²SCAN+rVV10 single point with band energies, 2 runs (4 atoms, 392 k-points): 8 s (bands at 88 k-points) and 11 s (bands at 213 k-points) on 4 vCPUs (AMD EPYC).", "r²SCAN+rVV10 single point with band energies, 5 runs (4 atoms, 392 k-points): from 4 s (bands at 320 k-points) to 14 s (bands at 512 k-points) on 16 vCPUs (AMD EPYC), summing to 43 s.", "BoltzTraP2, band interpolation and Boltzmann transport, 4 runs (4 atoms, 3 bands): from 7 s (88 irreducible k-points) to 12 s (1,248 irreducible k-points) on 4 vCPUs (Intel Xeon), summing to 33 s.", "Together these used 15 vCPU-minutes."]}}